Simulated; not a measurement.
{"formula": "Y2Au3InAl4", "space_group": "P-4m2", "property": "Bader charges", "method": {"name": "r²SCAN, with Bader's analysis of the density", "program": "our DFT code", "known_error": "In our tests on over 100 crystals, our DFT code's and VASP's mean charges of an element differed by 0.01 e in the median, and by about 0.3 e at most, in perchlorates, where our DFT code's match a calculation with all the electrons."}, "notes": ["Sites are numbered by element in the order of the structure's list, and are given only where an element's atoms differ by 0.05 e or more.", "A Bader charge is not an oxidation state: in a salt it's usually smaller, and in an alloy it also counts how the atoms share the space.", "Our own script averages the atoms' charges, and gives any maximum of the density on a bond between two like atoms of a non-metal or metalloid to those atoms.", "Electrons between the atoms, as in an electride, count as an atom's unless the density has a maximum there.", "The values leave out spin–orbit coupling."], "structure": {"cell": {"a": 4.27, "c": 10.965}, "sites": [["Y", "2g", 0, 0.5, 0.2573], ["Au", "1a", 0, 0, 0], ["Au", "2g", 0, 0.5, 0.6299], ["In", "1b", 0.5, 0.5, 0], ["Al", "1c", 0.5, 0.5, 0.5], ["Al", "1d", 0, 0, 0.5], ["Al", "2g", 0, 0.5, 0.8514]], "relaxed_in": "r²SCAN", "starting_structure": "a calculated one from the Alexandria database"}, "values": {"mean_charges_e": {"Y": 1.73, "Au": -2.89, "In": -0.69, "Al": 1.48}, "charges_of_unlike_sites_e": {"Au1": -1.97, "Au2": -3.35, "Al1": 1.74, "Al2": 1.73, "Al3": 1.21}, "mean_basin_volumes_Å3": {"Y": 16.9, "Au": 34.1, "In": 24.9, "Al": 9.7}}, "ground_state": {"method": "r²SCAN", "program": "our DFT code", "energy_above_hull_meV_per_atom": 21, "magnetic_order": "none"}, "run_times": {"this_property": ["Our DFT code, r²SCAN single point with Bader charges (10 atoms, 432 k-points): 38 s on 4 vCPUs (AMD EPYC)."]}}